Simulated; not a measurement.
{"formula": "TaPt2", "space_group": "Cmcm", "property": "surface energy and work function", "of": {"face": "(1 1 0)", "termination": "Pt, with Ta at 0.48 Å beneath it as cut"}, "method": {"name": "r²SCAN on a slab", "program": "dft", "known_error": "In our r²SCAN tests, work functions were 0.2 eV too low on average and up to 0.7 (37 faces of 16 crystals), and five elements' mean surface energies within 21% of measurement; compounds' are untested."}, "notes": ["The surface stress is rough: in our test on one face of a metal, it went from 0.8 to 1.9 N/m with the mesh and the thickness.", "The cut breaks 25.9 Ta–Pt (2.81 to 2.85 Å), 17.3 Pt–Pt (2.82 to 2.83 Å) and 8.6 Ta–Ta (3.27 Å) bonds per nm², for the two new faces together.", "The slab is bare and stoichiometric. A learned potential (PET-OMat) chose its cut and starting positions, from which r²SCAN relaxed it. A reconstruction may have been missed, and no other thickness was tried.", "The values leave out spin–orbit coupling."], "values": {"surface_energy_J_per_m2": 2.28, "work_function_eV": 4.11, "tensile_surface_stress_averaged_over_directions_N_per_m": 1.9, "outer_atoms_move_out_from_slab_middle_A": {"Pt": -0.13}}, "structure": {"cell": {"a": 8.436, "b": 4.808, "c": 4.768}, "sites": [["Ta", "4c", 0, 0.2324, 0.25], ["Pt", "8g", 0.162, 0.7212, 0.25]], "relaxed_in": "r²SCAN", "starting_structure": "a measured one from the Crystallography Open Database", "slab": {"atoms": 24, "thickness_A": 16.7, "surface_cell": {"a": 4.77, "b": 4.86, "gamma": 90.0}}}, "ground_state": {"method": "r²SCAN", "program": "dft", "energy_above_hull_meV_per_atom": 0, "magnetic_order": "none"}, "run_times": {"this_property": ["The learned potential PET-OMat, first guess at the structure, which DFT may not use (6 atoms): 13 s on 4 vCPUs (Intel Xeon).", "The learned potential PET-OMat, screening and relaxations of candidate slabs, 3 runs (at most 112 atoms): from 16 s (1 face) to 90 s (13 faces) on 16 vCPUs, summing to 2.4 min.", "r²SCAN relaxation in a fixed cell, 4 runs (64 k-points, cell with vacuum): from 85 s (24 atoms, 4 steps) to 6.9 min (24 atoms, 9 steps) on 16 vCPUs (AMD EPYC), summing to 15 min.", "r²SCAN single point, 6 runs: from 16 s (6 atoms, 2,304 k-points) to 2.0 min (24 atoms, 144 k-points, cell with vacuum) on 16 vCPUs, summing to 5.2 min.", "r²SCAN single point (6 atoms, 2,016 k-points): 15 s on 4 vCPUs (AMD EPYC).", "Together these used 6.2 vCPU-hours.", "These runs were for 4 cuts of its faces together."]}}